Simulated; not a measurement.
{"formula": "Tl3MgNi2F9", "space_group": "P-3m1", "property": "altermagnetism and spin splitting", "method": {"name": "r²SCAN+U (U = 2.4 eV on Ni)", "program": "dft", "known_error": "Its classing of a given order agreed with a second analysis for all 137 antiferromagnets in our tests, so it is as sure as the calculated order and structure."}, "notes": ["The values leave out spin–orbit coupling.", "The remaining notes are on the crystal's structure and ground state.", "In our tests on five chlorides and bromides, the gap in r²SCAN with a U was up to 1.5 eV too narrow. We have tested no fluoride, whose gap may be several eV too narrow.", "r²SCAN+U can choose the wrong magnetic order, or give one to a crystal that really has none."], "values": {"is_altermagnet": false, "largest_spin_moment_within_a_sphere_μB": 1.76}, "structure": {"cell": {"a": 5.778, "c": 7.078}, "sites": [["Tl", "1a", 0, 0, 0], ["Tl", "2d", "1/3", "2/3", 0.3303], ["Mg", "1b", 0, 0, 0.5], ["Ni", "2d", "1/3", "2/3", 0.8311], ["F", "3e", 0.5, 0, 0], ["F", "6i", 0.1659, 0.8341, 0.6655]], "relaxed_in": "r²SCAN+U (U = 2.4 eV on Ni)", "starting_structure": "a calculated one from the Alexandria database"}, "ground_state": {"method": "r²SCAN+U", "program": "dft", "energy_above_hull_meV_per_atom": 2, "magnetic_order": "antiferromagnetic"}, "notes_on_the_results": {"notes": ["In the calculated order, spins are opposed in all of the Ni–Ni pairs at 4.10 Å and in all at 5.75 Å. The real crystal's pattern can be another.", "It isn't an altermagnet, since an inversion takes one spin's atoms to the other's, which makes the two spins' bands the same at every k-point. None of the orders that were searched is one."]}}